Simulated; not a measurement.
{"formula": "LaUPu2O8", "space_group": "Pmmm", "property": "relaxed structure and formation energy", "method": {"name": "r²SCAN", "program": "dft", "known_error": "On compounds of Pa to Cm in our tests, with or without rVV10, it missed over 50 measured formation enthalpies by 0.07 to 0.08 eV per atom and 147 volumes by 2.2% on average."}, "notes": ["A learned potential took the relaxation's first steps, and DFT finished it. No distortion of lower symmetry was looked for, except any that an order of spins or orbitals brings, so the crystal may be unstable against one.", "The values with spin–orbit coupling rest on a further run, with no atom moved and the spins started along c. All the others leave it out. With Pa to Cm we haven't tested the coupling's effect on the formation energy against measurement, and it can differ much between functionals and between programs.", "The hull is built from a list of measured and predicted phases of these elements, in the same method. Most of those were relaxed by a learned potential and then loosely by DFT, which in a few left the potential's cell as it was.", "In our tests the cohesive energies of Th to Cm missed by up to 1 eV per atom.", "The density takes Pu's mass number as 244.", "The states at the Fermi level are averaged over about 0.1 eV.", "A label such as O1 counts that element's sites, in the structure's order.", "Our list of phases has no other structure of this formula, so none was compared.", "A partly filled 5f shell has several states in r²SCAN, and a calculation can end in one that is up to 0.1 eV per atom above the lowest, with another gap and another ranking of the magnetic orders.", "The moments on uranium and plutonium are the spins alone, without the orbital moment, which opposes the spin and is usually as large or larger. The real moments on uranium and plutonium, and their order, may be quite different, or they may vanish.", "Uranium and plutonium have no stable isotopes, so this crystal is radioactive.", "r²SCAN can give a metal moments that are too large, or that the real one lacks, and can choose the wrong order."], "caution": "Some of these results are doubtful; see the notes after them.", "structure": {"cell": {"a": 3.938, "b": 5.466, "c": 7.56}, "sites": [["La", "1a", 0, 0, 0], ["U", "1c", 0, 0, 0.5], ["Pu", "2t", 0.5, 0.5, 0.2519], ["O", "2o", 0.5, 0.2673, 0], ["O", "2p", 0.5, 0.2387, 0.5], ["O", "4u", 0, 0.248, 0.2747]], "relaxed_in": "r²SCAN", "before_relaxation": {"source": "a calculated one from the Alexandria database", "space_group": "Pmmm", "cell": {"a": 3.936, "b": 5.459, "c": 7.577}, "sites": [["La", "1a", 0, 0, 0], ["U", "1c", 0, 0, 0.5], ["Pu", "2t", 0.5, 0.5, 0.2515], ["O", "2o", 0.5, 0.2665, 0], ["O", "2p", 0.5, 0.2377, 0.5], ["O", "4u", 0, 0.2493, 0.2744]]}}, "values": {"formation_energy_eV_per_atom": -3.636, "energy_above_hull_meV_per_atom": 30, "cohesive_energy_eV_per_atom": 6.85, "band_gap_eV": 0.0, "states_at_fermi_level_per_eV_per_atom": 0.45, "unenhanced_sommerfeld_coefficient_mJ_per_K2_per_mol_of_atoms": 1.07, "density_g_per_cm3": 10.13, "volume_Å3_per_atom": 13.56, "magnetic_order": "ferromagnetic", "kind_of_order_is_decided_in_this_method": false, "net_moment_μB_per_formula_unit": 9.0, "formation_energy_with_spin_orbit_eV_per_atom": -3.657, "band_gap_with_spin_orbit_eV": 0.0, "states_at_fermi_level_with_spin_orbit_per_eV_per_atom": 0.37, "dimensions_of_bonding": 3, "is_polar": false, "nearest_neighbours_Å": {"U–O": 2.18, "Pu–O": 2.29, "La–O": 2.45}, "neighbours": {"La": "8 O (4 at 2.45 and 4 at 2.48 Å) [LaO₈ cube]", "U": "8 O (4 at 2.18 and 4 at 2.36 Å) [UO₈ cube]", "Pu": "8 O (2 at 2.29, 2 at 2.36 and 4 at 2.41 Å) [PuO₈ cube]", "O1": "2 Pu at 2.29 Å and 2 La at 2.45 Å", "O2": "2 Pu at 2.36 Å and 2 U at 2.36 Å", "O3": "1 U at 2.18 Å, 2 Pu at 2.41 Å and 1 La at 2.48 Å"}, "shortest_distances_of_other_pairs_Å": {"Pu–Pu": 3.75, "La–U": 3.78, "U–Pu": 3.86, "La–Pu": 3.87, "La–La": 3.94, "U–U": 3.94}, "lowest_mixture_of_other_formulas": [{"formula": "PuO2", "space_group": "Fm-3m", "share_of_atoms": 0.5, "formation_energy_eV_per_atom": -3.581, "structure_is_from": "the Materials Project"}, {"formula": "LaUO4", "space_group": "R-3m", "share_of_atoms": 0.5, "formation_energy_eV_per_atom": -3.75, "structure_is_from": "the Materials Project"}], "energy_above_that_mixture_meV_per_atom": 30}, "notes_on_the_results": {"notes": ["Through its 8 O, La shares edges with 2 La, 2 U and 8 Pu. Through its 8 O, U shares edges with 2 La, 2 U and 8 Pu. Through its 8 O, Pu shares edges with 4 La, 4 U and 4 Pu.", "The formation energy is relative to double hcp La, α-U, distorted δ-Pu (not its usual form, antiferromagnetic in r²SCAN, unlike the real metal) and O₂ molecules.", "The magnetic order is undecided, since the lowest states are too close to rank with confidence.", "r²SCAN puts the filled 5f levels of uranium and plutonium too high and the empty ones too low, which can close a gap, and then makes its magnetic order unreliable. Such salts are usually insulators, so the real crystal may well have a gap."]}, "run_times": {"relaxation_and_ground_state": ["The learned potential PET-OMat, first guess at the structure, which DFT may not use (12 atoms): 7 s on 4 vCPUs (Intel Xeon).", "r²SCAN single point, 10 runs (12 atoms, spin-polarised): from 40 s to 1.9 min (both of those: 180 k-points, light settings) on 4 vCPUs, summing to 14 min.", "r²SCAN single point, 18 runs (spin-polarised): from 27 s (24 atoms, 84 k-points, light settings) to 2.0 min (24 atoms, 128 k-points) on 16 vCPUs, summing to 19 min.", "r²SCAN relaxation, 3 runs (spin-polarised): from 1.9 min (12 atoms, 240 k-points, 8 steps) to 7.0 min (24 atoms, 128 k-points, 8 steps) on 16 vCPUs (Intel Xeon), summing to 15 min.", "r²SCAN single point with band energies, 2 runs (12 atoms, 540 k-points, spin-polarised): 45 s (bands at 15 k-points) and 81 s (bands at 250 k-points) on 16 vCPUs (Intel Xeon).", "r²SCAN single point with density of states (12 atoms, 120 k-points, 960-point k-mesh for the density of states, spin-polarised): 44 s on 16 vCPUs (Intel Xeon).", "r²SCAN+SOC single point with density of states (12 atoms, 120 k-points, 960-point k-mesh for the density of states): 4.4 min on 16 vCPUs (Intel Xeon).", "Together these used 12 vCPU-hours."]}}